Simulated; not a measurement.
{"formula": "Ba2Sn3Bi4", "space_group": "P-1", "property": "plasma frequency and Fermi velocity", "method": {"name": "r²SCAN+rVV10", "program": "The DFT code and BoltzTraP2 26.3.1", "known_error": "In our tests on 28 metals, its plasma frequencies missed the measured ones by 13% in the median and were mostly too high, most of all in the magnets Fe and FeSn, at 1.7 and 2.6 times the measured."}, "notes": ["BoltzTraP2 interpolated the bands from 2786 irreducible k-points. The sums over the Fermi surface are at 300 K, without spin–orbit coupling. The plasma frequency is Drude's, unscreened. All electrons are taken to have one mean free path λ, which isn't calculated. Correlations that make electrons heavier are left out.", "The remaining notes are on the crystal's structure and ground state.", "The crystal's structure is within 0.1 Å of space group C2/m."], "caution": "The crystal's structure or ground state is in some doubt; see the notes after the results.", "structure": {"cell": {"a": 4.563, "b": 6.901, "c": 10.874, "alpha": 99.62, "beta": 89.68, "gamma": 70.73}, "sites": [["Ba", "2i", 0.2461, 0.5123, 0.7165], ["Sn", "1a", 0, 0, 0], ["Sn", "2i", 0.4248, 0.1432, 0.4135], ["Bi", "2i", -0.0397, 1.0824, 0.7273], ["Bi", "2i", 0.3362, 0.3269, 0.0168]], "relaxed_in": "r²SCAN+rVV10", "starting_structure": "a calculated one from the Alexandria database"}, "values": {"plasma_frequency_eV": 3.39, "rms_fermi_velocity_1e5_m_per_s": 5.8, "resistivity_times_mean_free_path_1e-16_ohm_m2": 27.1, "lowest_plasma_frequency_eV": 2.48, "highest_plasma_frequency_eV": 4.13, "resistivity_times_mean_free_path_along_best_axis_1e-16_ohm_m2": 19.3, "resistivity_times_mean_free_path_along_worst_axis_1e-16_ohm_m2": 40.1}, "ground_state": {"method": "r²SCAN+rVV10", "program": "dft", "energy_above_hull_meV_per_atom": 60, "magnetic_order": "none"}, "notes_on_the_results": {"notes": ["The plasma frequency is 4.13 eV at 2° from a, 3.37 at 19° from the normal to the ac plane and 2.48 at 9° from the normal to the ab plane, with a root mean square of 3.39. On their own k-mesh, these sums have 0.46 states per eV and atom at the Fermi level.", "The resistivity times λ is 19.3 × 10⁻¹⁶ Ω m² at 3° from a, 29.4 at 26° from [1−10] and 40.1 at 9° from [011], with a harmonic mean of 27.1.", "The remaining notes are on the crystal's structure and ground state.", "The crystal's relaxation moved far from the starting structure."]}, "run_times": {"this_property": ["r²SCAN+rVV10 single point with band energies, 8 runs (9 atoms, 162 k-points): from 18 s (bands at 122 k-points) to 53 s (bands at 1,393 k-points) on 16 vCPUs (AMD EPYC), summing to 4.4 min.", "BoltzTraP2, band interpolation and Boltzmann transport, 4 runs (9 atoms, 5 bands): from 4 s (122 irreducible k-points) to 37 s (2,786 irreducible k-points) on 4 vCPUs (AMD EPYC), summing to 51 s.", "Together these used 73 vCPU-minutes."]}}